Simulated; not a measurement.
{"formula": "LuNiSi3", "space_group": "Cmmm", "property": "relaxed structure and ground state", "method": {"name": "vdW-DF-cx", "program": "VASP 6.6.1", "in_general": "The crystal is relaxed with density functional theory in VASP, a plane-wave PAW code, using vdW-DF-cx, a nonlocal van der Waals functional, with spin. DFT starts from a learned potential's guess (PET-MAD or PET-OMat) where that lies near the starting structure, and from the starting structure too where the guess goes far. A few collinear magnetic orders are tried wherever a moment survives, and the relaxation keeps the starting symmetry unless such an order lowers it. All this is at 0 K, for perfectly ordered crystals, without zero-point energy, spin–orbit coupling or a Hubbard U. VASP gives the energies, forces and stresses, and our own optimiser moves the atoms and the cell, with the stress corrected for the finite cutoff."}, "structure": {"cell": {"a": 3.878, "b": 20.776, "c": 3.863}, "sites": [["Lu", "4i", 0, 0.1695, 0], ["Ni", "4j", 0, 0.3883, 0.5], ["Si", "4i", 0, 0.4434, 0], ["Si", "4j", 0, 0.0567, 0.5], ["Si", "4j", 0, 0.2818, 0.5]], "relaxed_in": "vdW-DF-cx", "starting_structure": "a calculated one, made by putting other elements into a structure from the Materials Project or the Crystallography Open Database and relaxing it with the learned potential PET-OMat", "before_relaxation": {"space_group": "Cmmm", "cell": {"a": 3.9, "b": 20.85, "c": 3.896}, "sites": [["Lu", "4i", 0, 0.1686, 0], ["Ni", "4j", 0, 0.3879, 0.5], ["Si", "4i", 0, 0.4437, 0], ["Si", "4j", 0, 0.0565, 0.5], ["Si", "4j", 0, 0.2814, 0.5]]}}, "values": {"volume_Å3_per_atom": 15.56, "density_g_per_cm3": 6.79, "formation_energy_eV_per_atom": -0.705, "band_gap_eV": 0.0, "magnetic_order": "none"}, "notes_on_the_results": {"notes": ["Relaxed LuNiSi₃: space group Cmmm, 10 atoms in the primitive cell, 15.56 Å³ per atom, 6.79 g/cm³", "Neighbours: Lu has 10 Si (4 at 2.92, 2 at 3.03 and 4 at 3.04 Å) and 4 Ni at 2.99 Å. Ni has 5 Si (1 at 2.21, 2 at 2.24 and 2 at 2.25 Å) and 4 Lu at 2.99 Å. Si1 has 2 Ni at 2.24 Å, 1 Si at 2.35 Å and 2 Lu at 3.04 Å [4 more Si at 2.74 Å]. Si2 has 2 Ni at 2.25 Å, 1 Si at 2.36 Å and 2 Lu at 3.04 Å [4 more Si at 2.74 Å]. Si3 has 1 Ni at 2.21 Å, 2 Si at 2.35 Å and 6 Lu (4 at 2.92 and 2 at 3.03 Å). The shortest Lu–Lu distance is 3.86 Å and Ni–Ni 3.86 Å.", "Formation energy: −0.705 eV per atom, from hcp Lu (space group P6_3/mmc), ferromagnetic fcc Ni (space group Fm-3m) and Si (space group Fd-3m).", "Magnetism: no moments. No lower state came from starting with parallel spins.", "Band gap (vdW-DF-cx): none, so it is a metal. The density of states at the Fermi level, averaged over about 0.1 eV, is 0.22 per eV per atom."]}, "run_times": {"this_calculation": ["The learned potential PET-OMat, first guess at the structure, which DFT may not use (10 atoms): 8 s on 4 vCPUs (AMD EPYC).", "VASP, vdW-DF-cx single point, 5 runs (10 atoms): from 46 s (144 k-points, light settings) to 10 min (280 k-points) on 16 vCPUs, summing to 17 min.", "The learned potential PET-OMat, finite-difference Hessian to precondition DFT's relaxation, 2 runs (10 atoms): 8 to 9 s each on 4 vCPUs (Intel Xeon).", "VASP, vdW-DF-cx relaxation, 2 runs (10 atoms): 8.4 min (128 k-points, 4 steps) and 13 min (280 k-points, 5 steps) on 16 vCPUs.", "VASP, vdW-DF-cx single point with band energies (10 atoms, 280 k-points, bands at 150 k-points): 15 min on 16 vCPUs (Intel Xeon).", "Together these used 14 vCPU-hours."]}}